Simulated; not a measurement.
{"formula": "Cs2AgBiCl6", "space_group": "Fm-3m", "property": "refractive index and optical absorption", "method": {"name": "r²SCAN with spin–orbit coupling, by independent particles, with the shift that would give HSE06's gap without the coupling, and without excitons, local fields or phonons", "program": "dft", "known_error": "In our tests it missed 15 measured gaps of compounds of Tl, Pb or Bi by 0.4 eV on average, mostly too low, and eight refractive indices were 4% too high."}, "notes": ["Each transition is smeared by 0.1 eV, which limits how well an onset is placed.", "The remaining notes are on the crystal's structure and ground state.", "r²SCAN+rVV10 puts Cu's and Ag's filled d levels too high, so such a compound's gap is typically 1 to 2 eV too narrow, and can close.", "With spin–orbit coupling a gap in r²SCAN+rVV10 is usually too narrow, so it needn't be nearer the real one than the gap without."], "caution": "Some of these results are doubtful; see the notes after them.", "values": {"refractive_index_at_long_wavelengths": 2.04, "electronic_permittivity": 4.15, "refractive_index_at_589_nm": 2.2, "abbe_number": null, "onset_of_direct_absorption_at_1_per_μm_eV": 2.83, "onset_above_band_gap_eV": 0.51, "onset_of_direct_absorption_at_10_per_μm_eV": 2.93, "direct_absorption_at_589_nm_per_μm": 0, "efficiency_of_an_ideal_solar_cell_0.5_μm_thick_by_direct_absorption_percent": 5.2}, "structure": {"cell": {"a": 10.719}, "sites": [["Cs", "8c", 0.25, 0.25, 0.25], ["Ag", "4a", 0, 0, 0], ["Bi", "4b", 0.5, 0.5, 0.5], ["Cl", "24e", 0.2486, 0, 0]], "relaxed_in": "r²SCAN+rVV10", "starting_structure": "a measured one from the Crystallography Open Database"}, "measured": ["The measured optical gap is 2.77 eV, at an unstated temperature, taken here to be of the form with space group Fm-3m (Gray et al., Journal of Materials Chemistry C, 2019).", "Another published value of the optical gap is 2.5 eV, from a Tauc plot for an indirect gap, at an unstated temperature, by diffuse reflectance, on a single crystal, taken here to be of the form with space group Fm-3m (Choudhary et al., Scientific Reports, 2025).", "A measured optical gap includes the effect of vibrations, which usually narrow it, by as much as 1 eV in the widest gaps. The exciton's binding lowers it too, and only some calculations include that. It can lie above a calculated one where the gap is indirect or forbidden, or where it is read from a Tauc plot, which depends on the kind of transition that is assumed."], "ground_state": {"method": "r²SCAN+rVV10", "program": "dft", "energy_above_hull_meV_per_atom": 0, "magnetic_order": "none"}, "notes_on_the_results": {"notes": ["Every transition is moved up by 0.66 eV, which without the coupling would make the least direct gap 3.83 eV, as in HSE06. The coupling narrows r²SCAN's least direct gap by 1.00 eV, to 2.18 eV, which the shift makes 2.83 eV. It narrows r²SCAN's band gap by 0.44 eV, and the same change turns the 2.76 eV in HSE06 into 2.32 eV.", "Up to 10 eV, the mean ε₂, smoothed, has peaks of 4.2 at 3.5 eV, 4.6 at 5.0 eV and 2.2 at 6.2 eV.", "The index rises by 0.2119 from 656 to 486 nm, for an Abbe number of 5.7, which doesn't count, since with phonons the crystal would absorb some of that light across its indirect gap.", "Sunlight (AM1.5G) offers 8.6 mA/cm² above the band gap of 2.32 eV, of which a film 500 nm thick on a mirror, with no reflection at its front, absorbs 2.8 by direct transitions. With only the radiative loss of a perfect absorber with that gap, a film's efficiency would be 5.2%. With so indirect a gap a real film also absorbs with a phonon's help, as silicon does, and could be far more efficient.", "Without the coupling, by the same functional and shift, absorption would reach 1 per μm at 3.83 eV, which is 1.07 eV above its band gap of 2.76 eV; the index at 589 nm would be 2.06; the Abbe number would be 13.5; a film's efficiency would be 0.1%."]}, "run_times": {"this_property": ["r²SCAN single point, 2 runs (10 atoms): 6 s (3×3×3 k-mesh) and 7 s (5×5×5 k-mesh) on 4 vCPUs (Intel Xeon).", "r²SCAN single point with band energies, 2 runs (10 atoms, 3×3×3 k-mesh): 5 s (bands at 14 k-points) and 8 s (bands at 22 k-points) on 4 vCPUs (Intel Xeon).", "HSE06 single point with band energies (10 atoms, 3×3×3 k-mesh, bands at 4 k-points): 15 s on 16 vCPUs (Intel Xeon).", "r²SCAN+SOC single point with band energies (10 atoms, 3×3×3 k-mesh, with a search for the band edges over many further k-points): 10 s on 16 vCPUs (AMD EPYC).", "r²SCAN+SOC single point with independent-particle optics (10 atoms, 4×4×4 k-mesh, 24×24×24 k-mesh for the optics, 108 empty bands): 15 min on 32 vCPUs (AMD EPYC).", "r²SCAN single point with independent-particle optics (10 atoms, 4×4×4 k-mesh, 24×24×24 k-mesh for the optics, 54 empty bands): 2.4 min on 16 vCPUs (AMD EPYC).", "r²SCAN single point with independent-particle optics (10 atoms, 4×4×4 k-mesh, 54 empty bands): 1.7 min on 4 vCPUs (AMD EPYC).", "Together these used 9.1 vCPU-hours."]}}